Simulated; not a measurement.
{"material": "amorphous Co₅₉Ni₂₂Hf₁₉", "nominal_atomic_percent": {"Co": 59.0, "Hf": 19.0, "Ni": 22.0}, "how_its_cells_were_made": "The learned potential PET-OMat-S 1.0 cooled 4 melts of about 100 atoms (starting temperature 1800 to 2000 K) at 14 to 16 K/ps, with its pressure corrected to DFT's, to 45% of their starting temperature, and then to 300 K in a few ps. VASP, in r²SCAN at one k-point, with collinear spin from a ferromagnetic start, then relaxed each glass's atoms and volume at 0 K. So fast a quench leaves more disorder than a real glass has, and the composition may really crystallise or unmix.", "cell": "Number 4 of 4. One cell's values scatter about the glass's.", "atoms_in_the_cell": {"Co": 60, "Hf": 19, "Ni": 22}, "structure": {"method": "A learned potential's quench, relaxed in r²SCAN by VASP.", "cubic_cell_side_angstrom": 10.847, "positions_angstrom": {"Co": [[2.86, 8.63, 5.87], [0.33, 1.25, 7.02], [3.45, 2.48, 10.72], [1.7, 3.22, 1.37], [10.39, 1.6, 9.19], [6.58, 1.99, 3.59], [2.04, 2.78, 7.27], [2.51, 10.08, 1.93], [7.94, 6.99, 1.79], [3.77, 3.66, 8.56], [1.68, 4.76, 5.88], [2.53, 4.18, 3.57], [8.4, 2.35, 7.7], [6.04, 10.31, 0.17], [5.43, 5.7, 9.1], [4.23, 3.72, 1.86], [1.32, 7.16, 9.65], [1.42, 0.92, 0.25], [0.34, 4.99, 10.62], [5.28, 1.27, 9.47], [3.75, 7.33, 9.77], [1.51, 4.99, 8.52], [9.82, 0.28, 0.14], [2.74, 0.16, 6.22], [10.09, 6.9, 0.28], [3.2, 10.76, 4.03], [4.51, 9.5, 9.48], [4.26, 2.17, 4.06], [6.03, 2.8, 5.94], [6.6, 6.6, 5.63], [3.87, 0.21, 0.39], [7.84, 0.67, 9.78], [9.41, 5.11, 1.87], [0.97, 5.38, 2.02], [4.28, 1.78, 7.09], [7.38, 10.58, 3.97], [7.83, 1.33, 5.56], [4.69, 10.14, 7.23], [7.94, 4.0, 5.62], [3.03, 1.59, 2.2], [0.64, 0.69, 2.44], [1.31, 3.01, 9.71], [6.07, 3.2, 8.29], [7.07, 3.71, 1.55], [5.16, 0.05, 2.63], [9.48, 1.18, 3.38], [8.5, 3.3, 3.37], [2.61, 8.77, 8.16], [7.77, 4.74, 7.92], [2.01, 7.32, 1.24], [6.61, 9.74, 8.7], [6.13, 7.75, 10.13], [7.5, 2.81, 10.14], [2.47, 9.26, 10.51], [6.52, 0.9, 7.45], [5.44, 3.82, 10.5], [1.53, 6.78, 3.92], [5.45, 1.88, 1.09], [5.01, 7.81, 7.53], [3.35, 6.07, 7.8]], "Hf": [[10.42, 5.21, 4.4], [9.11, 10.51, 7.82], [5.3, 8.93, 4.67], [7.85, 5.54, 10.5], [0.78, 9.35, 4.23], [8.44, 8.12, 4.28], [2.61, 0.67, 8.79], [7.64, 7.46, 7.95], [10.45, 3.95, 7.19], [5.71, 4.49, 3.84], [3.74, 6.31, 5.22], [9.97, 2.74, 0.85], [0.85, 7.03, 6.78], [3.04, 5.16, 10.83], [8.33, 8.94, 10.73], [0.32, 9.15, 0.91], [4.57, 8.34, 1.31], [7.71, 0.77, 1.59], [1.58, 2.01, 4.74]], "Ni": [[5.47, 5.04, 6.83], [10.36, 7.35, 2.65], [9.88, 2.41, 5.32], [9.57, 10.49, 5.25], [5.89, 6.97, 3.22], [3.16, 8.34, 3.4], [5.56, 5.85, 0.99], [3.76, 3.71, 5.77], [0.53, 10.21, 9.32], [9.41, 9.81, 2.59], [7.16, 9.61, 6.27], [0.1, 3.17, 3.12], [9.5, 3.81, 9.46], [5.42, 0.53, 5.25], [9.9, 6.04, 8.69], [6.9, 9.08, 2.17], [10.12, 8.32, 8.94], [3.64, 6.05, 2.58], [7.94, 5.65, 3.76], [0.75, 9.74, 6.9], [9.62, 8.42, 6.47], [8.98, 6.1, 6.23]]}}, "density": {"method": "The volume that VASP's r²SCAN gave after the learned potential's quench.", "known_error": "Against 31 measured amorphous metals it was 3% high on average, and its root-mean-square error in a change was 9%.", "g_per_cm3": 10.7}}